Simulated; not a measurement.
{"formula": "Ca11AlP9", "space_group": "Iba2", "property": "electric field gradients and quadrupole couplings", "method": {"name": "r²SCAN", "program": "dft", "known_error": "In our tests on 74 crystals, 83 quadrupole couplings of various elements lay typically 10% from the measured ones, and within 25% four times in five, though small ones can be far off."}, "notes": ["The gradients are for atoms at rest. Vzz is the tensor's principal value of largest size. A coupling is the size of eQVzz/h, for the isotope's tabulated quadrupole moment Q (Stone, IAEA, INDC(NDS)-0833, 2021). A site's number counts its element's sites in the structure's order.", "The remaining notes are on the crystal's structure and ground state.", "The gap in r²SCAN is typically 20 to 30% too narrow, by our tests."], "values": {"sites": {"Ca1": {"Vzz_1e21_V_per_m2": -5.17, "asymmetry": 0.25, "isotope": "43Ca", "quadrupole_coupling_size_MHz": 5.1, "highest_NQR_line_MHz": 1.09}, "Ca2": {"Vzz_1e21_V_per_m2": -2.82, "asymmetry": 0.73, "isotope": "43Ca", "quadrupole_coupling_size_MHz": 2.78, "highest_NQR_line_MHz": 0.562}, "Ca3": {"Vzz_1e21_V_per_m2": -3.16, "asymmetry": 0.44, "isotope": "43Ca", "quadrupole_coupling_size_MHz": 3.12, "highest_NQR_line_MHz": 0.655}, "Ca4": {"Vzz_1e21_V_per_m2": -5.25, "asymmetry": 0.15, "isotope": "43Ca", "quadrupole_coupling_size_MHz": 5.18, "highest_NQR_line_MHz": 1.11}, "Ca5": {"Vzz_1e21_V_per_m2": -3.52, "asymmetry": 0.44, "isotope": "43Ca", "quadrupole_coupling_size_MHz": 3.47, "highest_NQR_line_MHz": 0.729}, "Ca6": {"Vzz_1e21_V_per_m2": -4.03, "asymmetry": 0.7, "isotope": "43Ca", "quadrupole_coupling_size_MHz": 3.97, "highest_NQR_line_MHz": 0.808}, "Al": {"Vzz_1e21_V_per_m2": -0.88, "asymmetry": 0.65, "Vzz_axis": "at 89° to its shortest bond (to P)", "isotope": "27Al", "quadrupole_coupling_size_MHz": 3.12, "highest_NQR_line_MHz": 0.875}, "P1": {"Vzz_1e21_V_per_m2": 3.49, "asymmetry": 0.08}, "P2": {"Vzz_1e21_V_per_m2": 9.37, "asymmetry": 0.56}, "P3": {"Vzz_1e21_V_per_m2": 2.51, "asymmetry": 0.79}, "P4": {"Vzz_1e21_V_per_m2": 4.3, "asymmetry": 0.4}, "P5": {"Vzz_1e21_V_per_m2": 3.26, "asymmetry": 0.34}}}, "structure": {"cell": {"a": 10.83, "b": 11.634, "c": 15.239}, "sites": [["Ca", "4a", 0, 0, 0], ["Ca", "8c", 0.0794, 0.277, 0.0242], ["Ca", "8c", 0.0947, 0.2752, 0.3395], ["Ca", "8c", 0.1559, 0.1815, 0.6798], ["Ca", "8c", 0.182, 0.4479, 0.5543], ["Ca", "8c", 0.1851, 0.4472, 0.8118], ["Al", "4a", 0, 0, 0.2805], ["P", "4b", 0, 0.5, 0.4314], ["P", "8c", 0.0298, 0.4072, 0.1844], ["P", "8c", 0.1283, 0.1133, 0.1818], ["P", "8c", 0.1353, 0.1307, 0.8633], ["P", "8c", 0.1716, 0.1791, 0.5011]], "relaxed_in": "r²SCAN", "starting_structure": "a guess, made by putting other elements into another crystal's structure, and relaxing or resizing it with learned potentials"}, "ground_state": {"method": "r²SCAN", "program": "dft", "energy_above_hull_meV_per_atom": 0, "magnetic_order": "none"}, "notes_on_the_results": {"notes": ["By Löwdin's projections, Al's p orbital along the axis of Vzz holds 0.69 electrons, and the two across it 0.64 each on average. These counts move charge from anions to cations, so they compare only between sites with like neighbours, and to about 0.03 electron. In our tests an imbalance of under 0.2 electron followed the gradient poorly."]}, "run_times": {"this_property": ["r²SCAN single point with electric field gradients (42 atoms, 48 k-points): 35 s on 16 vCPUs (Intel Xeon).", "r²SCAN single point (42 atoms, 48 k-points): 41 s on 16 vCPUs (Intel Xeon).", "Together these used 20 vCPU-minutes."]}}